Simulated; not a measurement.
{"formula": "C4H12O14P2Zn", "space_group": "P-1", "property": "large polarons", "method": {"name": "r²SCAN+rVV10, by Fröhlich's model and Feynman's solution of it, from the band masses, the Born charges and the vibrations at Γ, with the response to a field in r²SCAN", "program": "dft", "known_error": "In our tests on six simple semiconductors and halides, the electrons' coupling lay within 20% of the value that follows from measurements in five (listed by Devreese, arXiv:cond-mat/0004497) and was half of it in CuCl (whose measured phonon we took from memory), and holes, edges of d or f bands and compounds of Pb, Bi or Po weren't tested."}, "notes": ["Masses are in electron masses, at the polar phonons' energy from each band edge, and α is the Fröhlich coupling. The model leaves out short-range forces, which can trap a carrier whatever its α.", "Here k is in the reciprocal vectors of the cell that is given.", "The remaining notes are on the crystal's structure and ground state.", "The gap in r²SCAN+rVV10 is typically 20 to 30% too narrow, by our tests."], "caution": "Some of these results are doubtful; see the notes after them.", "values": {"electron_frohlich_coupling": 6.59, "electron_polaron_binding_meV": null, "electron_polaron_mass_m_e": null, "hole_frohlich_coupling": 7.85, "hole_polaron_binding_meV": null, "hole_polaron_mass_m_e": null, "mean_longitudinal_polar_phonon_meV": 64}, "structure": {"cell": {"a": 5.085, "b": 5.202, "c": 11.654, "alpha": 79.33, "beta": 88.55, "gamma": 84.78}, "sites": [["Zn", "1a", 0, 0, 0], ["H", "2i", 0.0227, 0.8682, 0.6904], ["H", "2i", 0.19, 0.2389, 0.4049], ["H", "2i", 0.2052, 0.2365, 0.8012], ["H", "2i", 0.3867, 0.8324, 0.8232], ["H", "2i", 0.4394, 0.1736, 0.8915], ["H", "2i", 0.4493, 0.7228, 0.4641], ["C", "2i", 0.0254, 0.3028, 0.3447], ["C", "2i", 0.2081, 0.6042, 0.5879], ["P", "2i", 0.2645, 0.4423, 0.1459], ["O", "2i", 0.0898, 0.5124, 0.2555], ["O", "2i", 0.1432, 0.2382, 0.0963], ["O", "2i", 0.2924, 0.7077, 0.0709], ["O", "2i", 0.2813, 0.1021, 0.8641], ["O", "2i", 0.2938, 0.792, 0.5092], ["O", "2i", 0.3008, 0.3741, 0.6044], ["O", "2i", 0.4625, 0.669, 0.7959]], "relaxed_in": "r²SCAN+rVV10", "starting_structure": "a measured one from the Crystallography Open Database"}, "ground_state": {"method": "r²SCAN+rVV10", "program": "dft", "energy_above_hull_meV_per_atom": 83, "magnetic_order": "none"}, "notes_on_the_results": {"notes": ["ε∞ is 2.41 and ε₀ is 4.56, and 1/ε∞ − 1/ε₀, as a mean over directions, is 0.194. The longitudinal polar modes that screen most lie between 20 and 216 meV. One mean stands for them only roughly.", "Electrons, at the zone-boundary point k = (0.5, 0.5, 0): the conductivity mass is 3.0, and α uses ⟨√m⟩² = 4.3. Summed over the polar modes, α is 6.59, and with a mean phonon of 63 meV the length √(ħ/2mω) is 3.8 Å. The polaron is bound by 471 meV, and its mass is 260. With the band's anisotropy, the coupling is taken to add to the polaron's mass as α = 9.50 would in a round band. By direction and band, the masses run from about 1.6 to 89 or more, so one mass stands for them only roughly. The polaron's binding and mass count as no value, since so strongly coupled a carrier may well trap itself and hop, which a large polaron's model doesn't describe.", "Holes, at Γ: the conductivity mass is 4.2, and α uses ⟨√m⟩² = 6.1. Summed over the polar modes, α is 7.85, and with a mean phonon of 63 meV the length √(ħ/2mω) is 3.2 Å. The polaron is bound by 595 meV, and its mass is 650. With the band's anisotropy, the coupling is taken to add to the polaron's mass as α = 10.66 would in a round band. By direction and band, the masses run from about 2.2 to 86 or more, so one mass stands for them only roughly. The polaron's binding and mass count as no value, since so strongly coupled a carrier may well trap itself and hop, which a large polaron's model doesn't describe.", "The remaining notes are on the crystal's structure and ground state.", "Its volume ends 5% smaller than in the measured structure from which it began. The calculation leaves out thermal and zero-point expansion."]}, "run_times": {"this_property": ["r²SCAN+rVV10 finite-difference Γ-point phonons with their ground state (33 atoms, 36 k-points): 5.8 min on 16 vCPUs (Intel Xeon).", "r²SCAN DFPT permittivity and Born charges with their ground state (33 atoms, 36 k-points, further k-points of its own for the field's response): 15 s on 16 vCPUs (AMD EPYC).", "r²SCAN+rVV10 single point with band energies, 2 runs (33 atoms, 36 k-points, bands at 189 k-points): 10 to 27 s each on 16 vCPUs.", "Together these used 1.8 vCPU-hours."]}}